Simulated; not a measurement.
{"formula": "Sc2HfCu4Si4", "space_group": "Immm", "property": "Bader charges", "method": {"name": "r²SCAN, with Bader's analysis of the density", "program": "our DFT code", "known_error": "In our tests on over 100 crystals, our DFT code's and VASP's mean charges of an element differed by 0.01 e in the median, and by about 0.3 e at most, in perchlorates, where our DFT code's match a calculation with all the electrons."}, "notes": ["Sites are numbered by element in the order of the structure's list, and are given only where an element's atoms differ by 0.05 e or more.", "A Bader charge is not an oxidation state: in a salt it's usually smaller, and in an alloy it also counts how the atoms share the space.", "Our own script averages the atoms' charges, and gives any maximum of the density on a bond between two like atoms of a non-metal or metalloid to those atoms.", "Electrons between the atoms, as in an electride, count as an atom's unless the density has a maximum there.", "The values leave out spin–orbit coupling."], "values": {"mean_charges_e": {"Sc": 1.56, "Hf": 1.58, "Cu": -0.39, "Si": -0.78}, "charges_of_unlike_sites_e": {"Si1": -1.05, "Si2": -0.51}, "mean_basin_volumes_Å3": {"Sc": 10.5, "Hf": 14.8, "Cu": 13.5, "Si": 18.0}}, "structure": {"cell": {"a": 3.94, "b": 6.346, "c": 12.939}, "sites": [["Sc", "4i", 0, 0, 0.3741], ["Hf", "2b", 0, 0.5, 0.5], ["Cu", "8l", 0, 0.1934, 0.1715], ["Si", "4g", 0, 0.3096, 0], ["Si", "4j", 0.5, 0, 0.216]], "relaxed_in": "r²SCAN", "starting_structure": "a calculated one from the Open Quantum Materials Database"}, "ground_state": {"method": "r²SCAN", "program": "our DFT code", "energy_above_hull_meV_per_atom": 0, "magnetic_order": "none"}, "run_times": {"this_property": ["Our DFT code, r²SCAN single point with Bader charges (11 atoms, 512 k-points): 39 s on 4 vCPUs (AMD EPYC)."]}}